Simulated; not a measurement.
{"formula": "Ag2MgCl5", "space_group": "C2/m", "property": "optical response and colour of a metal", "method": {"name": "r²SCAN+rVV10", "program": "dft", "known_error": "In our tests on 21 metals, its reflectance near 633 nm missed the measured one by 4 percentage points in the median, but by 19 to 28 in copper, TiN and AuAl₂, and in an earlier test by 38 in VN."}, "notes": ["The spectrum is that of independent particles, without local fields or spin–orbit coupling. The free electrons' damping isn't calculated, but taken as 0.1 eV. The transitions between bands are smeared by 0.1 eV, and their lifetimes, which would smooth peaks and dips, are left out.", "A reflectance is a flat surface's at normal incidence, and the colour is that of its mirror reflection in daylight. They and ε are means over polarisations. The film is free-standing and has that mean ε, and the sunlight is AM1.5G. The sphere is far smaller than the wavelength, and a value for a range is a mean over photon energy. The dip is the lowest clear local minimum from 390 to 750 nm, and its place is only rough.", "r²SCAN+rVV10 puts the filled d bands of Ag too high, so any transitions from them begin too low, in a true metal by some tenths of an eV.", "The lowest plasmon is taken as the first energy at which ε₁ rises through zero with an ε₂ under 2, or under 5 if that zero is sharp. The strongest peak of energy loss can lie far higher."], "caution": "The crystal's structure or ground state is in some doubt; see the notes after the results.", "structure": {"cell": {"a": 9.634, "b": 8.669, "c": 5.042, "beta": 118.18}, "sites": [["Ag", "4e", 0.25, 0.25, 0], ["Mg", "2c", 0, 0, 0.5], ["Cl", "2a", 0, 0, 0], ["Cl", "4h", 0, 0.2829, 0.5], ["Cl", "4i", 0.2913, 0, 0.797]], "relaxed_in": "r²SCAN+rVV10", "starting_structure": "a calculated one from the Alexandria database"}, "values": {"unscreened_plasma_energy_of_free_electrons_eV": 2.32, "least_unscreened_plasma_energy_over_polarisations_eV": 0.28, "polarisation_of_plasmon_and_onset": "in the direction in which the crystal conducts best", "lowest_plasmon_eV": 1.94, "interband_onset_eV": 0.6, "width_of_clear_window_above_plasmon_eV": 2.88, "reflectance_percent": {"450 nm": 6, "550 nm": 11, "633 nm": 13, "650 nm": 15}, "permittivity_at_633_nm": {"ε1": 2.5, "ε2": 1.1}, "dip_in_reflectance": {"wavelength_nm": 420, "reflectance_percent": 5}, "interband_ε2": {"0.5 eV": 0.16, "0.75 eV": 0.86, "1 eV": 0.61, "1.25 eV": 0.69, "1.5 eV": 1.1, "2 eV": 1.1, "3 eV": 0.34, "5 eV": 1.0}, "colour_CIELAB": {"L*": 39, "a*": -2, "b*": 14, "C*": 14}, "sunlight_absorbed_by_an_opaque_piece_percent": 77, "daylight_through_a_10_nm_film_percent": 84, "width_of_hyperbolic_range_eV": 1.49, "absorption_of_a_small_sphere_in_water_um2_per_um3": {"400 to 700 nm": 7.5, "700 to 1350 nm": 17}, "mean_interband_ε2_from_800_to_2500_nm": 0.72}, "ground_state": {"method": "r²SCAN+rVV10", "program": "dft", "energy_above_hull_meV_per_atom": 70, "magnetic_order": "none"}, "notes_on_the_results": {"notes": ["The free electrons' plasma energy is 2.32 eV (3.7 at 57° from c, 1.6 along b and 0.3 at 29° from a). The plasmon is given for light polarised in the direction in which the crystal conducts best. With the transitions between bands, the lowest plasmon lies at 1.94 eV, where that polarisation's ε₁ rises through zero and ε₂, with the free electrons' part, is 0.64.", "Up to 8 eV, the mean ε₂ of the transitions between bands has local peaks of 0.85 at 0.8 eV, 1.8 at 2.3 eV and 2.2 at 5.6 eV. For light polarised in the direction in which the crystal conducts best, the ε₂ of the transitions between bands first reaches 1 at 0.60 eV. It stays under 1 from the plasmon up to 4.82 eV, which is a clear window of 2.88 eV.", "At 633 nm, depending on the polarisation, the reflectance runs from 9 to 15%, a contrast of 6 points.", "Between 0.5 and 5 eV, a small sphere of it in water absorbs with its most prominent peak at 1.41 eV, where its cross-section for each volume is 46 μm² per μm³ and ε is −3.4 + 1.1i for the polarisation that absorbs most. The sphere's plasmon needs ε₁ near −3.5 and a small ε₂.", "From 0.3 eV, the lowest energy that is looked at, to 1.79 eV the crystal is hyperbolic: ε₁ is negative for one polarisation and positive for another, and in both larger in size than ε₂. The loss matters least at 0.56 eV, where ε is −36 + 8.1i at 57° from c and 3.6 + 0.06i at 29° from a. Its upper end is set by the negative ε₁, and just beyond it ε is −0.68 + 0.69i at 57° from c.", "The remaining notes are on the crystal's structure and ground state.", "The crystal's relaxation began in space group Cm with 8 atoms in the primitive cell, and ended within 0.03 Å of the higher symmetry of space group C2/m.", "By the formula's charges, there are holes on its Ag or its anions, which r²SCAN+rVV10 may spread too far. So the real crystal may have moments or a gap, as most other salts with such holes do in our calculations."]}, "run_times": {"this_property": ["r²SCAN+rVV10 single point with independent-particle optics (8 atoms, 360 k-points, 95 bands, k·p interpolation between the k-points): 37 s on 16 vCPUs (Intel Xeon)."]}}